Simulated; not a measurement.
{"formula": "Ba2YbRuO6", "space_group": "Fm-3m", "property": "magnetic ordering temperature, exchange couplings and magnons", "method": {"name": "r²SCAN linear response, with a classical Monte Carlo", "program": "The DFT code and UppASD 6.0.2", "known_error": "On insulators it came within a fifth of the measured ordering temperature for 10 of 16 in our first test, but within a quarter for only 3 of 11 in a second, where it gave 0.5 to 5 times the measured one."}, "notes": ["The spins are turned slightly, with all the electrons free to relax, and the energy is mapped on E = −Σ J e·e over pairs of unit vectors, so a positive J favours parallel spins.", "The response is on a k-mesh of 96 points, with 212 empty bands and a smearing of 0.05 eV.", "The Curie–Weiss temperature is much rougher than an ordering temperature, and can have the wrong sign where couplings compete.", "The remaining notes are on the crystal's structure and ground state.", "r²SCAN binds trivalent Yb too weakly, by about 0.6 eV for each Yb atom beyond its usual error, and divalent YbCl₂ by 0.4, in our tests against measurement. It also puts Yb's filled 4f levels too high, which narrows the gap of a compound of divalent Yb or closes it.", "Beside the open 4f shell of trivalent Ce, Eu or Yb, the gap in r²SCAN usually opens at the 4f levels, and was 4 to 8 times too narrow in our tests on five oxides.", "r²SCAN can choose the wrong magnetic order, or give one to a crystal that really has none."], "caution": "Some of these results are doubtful; see the notes after them.", "structure": {"cell": {"a": 8.292}, "sites": [["Ba", "8c", 0.25, 0.25, 0.25], ["Yb", "4a", 0, 0, 0], ["Ru", "4b", 0.5, 0.5, 0.5], ["O", "24e", 0.264, 0, 0]], "relaxed_in": "r²SCAN", "starting_structure": "a calculated one from the Materials Project"}, "values": {"neel_temperature_K": null}, "ground_state": {"method": "r²SCAN", "program": "dft", "energy_above_hull_meV_per_atom": 0, "magnetic_order": "antiferromagnetic"}, "notes_on_the_results": {"notes": ["Because of the f moments of Yb, none of the figures below is given as a value.", "In this calculation it is an insulator. Its spins are Yb 0.97 and Ru 2.85 μB, with what they induce around them. The moment on O (0.11 μB) counts as induced, and not as a spin. Spin–orbit coupling is left out, and the functional describes the f moments of Yb badly, so what follows may be far from the truth.", "The chief couplings in meV, each with the first atom's number of such neighbours and how their spins lie: Yb–Ru −1.66 (4 at 4.15 Å, opposed), +0.49 (2 at 4.15 Å, parallel); Ru–Ru −7.91 to −4.90 (12 at 5.86 Å, 67% opposed), +0.15 (6 at 8.29 Å, parallel).", "All of one atom's couplings add up to: Yb +8.18, Ru +20.9 meV. In such a sum each counts as positive where it favours this order. The model fades them out between 7 and 14 Å, and each sum is of the faded ones, though the chief couplings are given whole. Pairs that the crystal's symmetry relates have different couplings in this order, which no Heisenberg model on a rigid lattice would give. The couplings are therefore averaged, and then add up to: Yb +2.32, Ru +26.5 meV. In the model, parallel spins lie 27 meV per spin above this order, with the structure held.", "This order isn't quite stable in the model, but cooling it in UppASD finds nothing that is lower by a thousandth of its energy. That is for the averaged couplings. With those that were calculated, a small turn lowers this order's energy markedly, so a canted state or another order may lie lower.", "In a classical Monte Carlo (UppASD) it orders at 38 K, against 96 K in mean field. Near its ordering temperature its more weakly coupled spins have lost most of their order, which loosens the ties among the rest. So that temperature is from a second Monte Carlo, on a larger sample that is shaped for the stiffness left there. It is only an estimate, and may be the temperature at which the order spreads across one of that sample's layers. Couplings that oppose this order cancel 49% of those that favour it. The Monte Carlo's figure is sensitive to errors in that share. The Curie–Weiss temperature is −255 K.", "Magnons, by UppASD's linear spin-wave theory without anisotropy: their band is 34 meV wide, and long waves travel at 8.7 km/s in the fastest direction. The long waves' speed in the slowest direction couldn't be settled.", "Since the couplings that were calculated leave this order far from stable, neither its ordering temperatures nor its magnons count as values.", "In our tests this response put near neighbours' couplings up to about 4 meV too far in favour of the order that it started from. With couplings as weak as these, that can decide whether the order is stable, and raise its temperature and its magnons' energies and speeds.", "With the same couplings, quantum spins that all had one S would have mean-field and Curie–Weiss temperatures (S + 1)/S times as large as these classical ones. But the model's moments differ in size, and if the real spins do too, no such factor holds.", "The remaining notes are on the crystal's structure and ground state.", "A distortion to a lower symmetry shifts atoms by up to 0.02 Å, which is averaged out in the structure that is given.", "The ground state leaves out spin–orbit coupling, which is strong on Ru, and can change or remove the moments, and with them the order and any gap."]}, "run_times": {"this_property": ["r²SCAN single point (20 atoms, 60 k-points, spin-polarised, light settings): 51 s on 16 vCPUs (AMD EPYC).", "r²SCAN single point with exchange couplings (20 atoms, 96 k-points, spin-polarised): 9.9 min on 16 vCPUs (AMD EPYC).", "UppASD, classical Heisenberg Monte Carlo temperature scan with the model's ground state and spin waves (4 spins and 340 couplings per cell, supercells of some thousands of spins): 19 s on 16 vCPUs (Intel Xeon).", "UppASD, classical Heisenberg Monte Carlo temperature scan on a larger sample (a supercell of some tens of thousands of spins): 2.5 min on 16 vCPUs (Intel Xeon).", "Together these used 3.6 vCPU-hours."]}}